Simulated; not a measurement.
{"material": "Fm-3m Cu(100) on Pm-3m Ti₃AlC(100)", "family": "joints between two conductors", "design": {"substrate": "Ti3AlC", "film": "Cu", "fit": 1}, "method": "One abrupt interface between two stoichiometric slabs in vacuum, at 0 K, with the film strained to the substrate. Indices are on the axes of each space group's standard setting. Each crystal was relaxed beforehand in r²SCAN+rVV10 in VASP. The learned potential PET-MAD ranked its faces and endings, and with D3 chose the arrangement, and but for magnetic metals and some other magnets set the film's thinning and inner displacements and each slab's far face, which DFT holds as they are. r²SCAN+rVV10 in our DFT code (PAW, 480 eV, dipole correction) relaxed up to 6 Å on each side of the interface, and the same atoms of each slab alone, for up to three pairs of endings. The values are those of the pair with the highest work of separation less the cost of its two cuts, which is the potential's less what the bare slabs gain in DFT.", "check_against_measurements": {"summary": "The works were compared with published values for 30 pairs. The 6 pairs of solid elements, whose values rest on estimated surface energies, were 0.27 J/m² off (root mean square), but the 24 of a metal on a carbide, nitride or boride, mostly measured as liquid drops and then raised by 28% (the median by which the solid metals' calculated surface energies exceed their liquids' measured surface tensions), were 1.3 J/m² too high on average, and their differences hardly beat predicting none (1.15 against 1.26 J/m²). The work functions of 41 faces, nearly all of elements, were 0.31 eV off, and 0.11 eV too low on average. Works between other compounds, and the distance, are unchecked. About a fifth of the library was added after this comparison: most of its magnets, ordered alloys and semimetals, every crystal of over 24 atoms, and those with Pr, Nd or a noble gas.", "properties": {"work of separation": {"bar": "missed, with an error in a change of 1.18 J/m², against a bar of 0.45 and 1.44 for predicting no change", "least_change_taken_as_resolved": "1.45 J/m²"}, "contact potential": {"bar": "missed, with an error in a change of 0.41 eV, against a bar of 0.30 and 0.82 for predicting no change", "least_change_taken_as_resolved": "0.45 eV"}}}, "warnings": ["Nothing tests how far the two crystals would react in time, or whether this interface could be grown. Other faces, endings or oxygen contents can give very different values."], "substrate": {"formula": "Ti3AlC", "space_group": "Pm-3m", "lattice_lengths_A": [4.163, 4.163, 4.163], "face": "(100)", "cells_in_the_ending": 1, "outer_planes_before_relaxing": "Ti₂C, TiAl at 2.1 Å", "on_the_relaxed_bare_face": "each element's outermost atom lies at a depth of 0.0 Å for C, 0.3 Å for Ti and 2.2 Å for Al", "bare_work_function_eV": 4.42}, "film": {"formula": "Cu", "space_group": "Fm-3m", "lattice_lengths_A": [3.569, 3.569, 3.569], "face": "(100)", "cells_in_the_ending": 1, "outer_planes_before_relaxing": "Cu, Cu at 1.8 Å", "note": "The lattice lengths are the unstrained crystal's, and the bare levels the strained film's.", "bare_work_function_eV": 4.52}, "fit": "5 cells of Cu(100) on 2 of Ti₃AlC(100), with [031] along [011], in 34.7 Å² and 65 atoms; the film is strained by +4.3% and +4.3% in the plane and −6.6% along its normal", "values": {"work_of_separation_J_per_m2": 3.06, "shortest_distance_across_A": 1.99, "contact_potential_eV": 0.1}, "standard_errors": {"work_of_separation_J_per_m2": 0.01, "contact_potential_eV": 0.31, "shortest_distance_across_A": 0.21}, "definitions": {"work_of_separation_J_per_m2": "The energy to part the interface into two relaxed slabs, with the film still strained.", "shortest_distance_across_A": "The shortest distance between an atom of the substrate and one of the film.", "contact_potential_eV": "The film's work function less the substrate's, on the bare faces that join.", "standard_errors": "Rough allowances for tied endings, a field in a slab, charge in r²SCAN's bands or a semimetal's gap on the k-mesh. They aren't statistical, and leave out the method's own error."}, "search": ["the learned potential PET-MAD, with D3's dispersion, relaxed 32 placings of 2 pairs of endings, and has a work of separation of 3.39 J/m² for this one", "Ti₃AlC ends, before relaxing and in one cell of its face, in Ti₂C, TiAl at 2.1 Å"], "other_endings": ["in the same DFT with Ti₃AlC ending in TiAl, Ti₂C at 2.1 Å, which ranks 0.02 J/m² behind: contact potential +0.73 eV and work of separation 3.05 J/m², with a bare work function of 3.79 eV for Ti₃AlC and Cu–Al nearest across (its joined cell's furthest atom, of Ti, moved 0.28 Å)", "another pair of endings ties with the first, in this ranking or in the potential's alone, so its values could have come first"], "bonding": "shortest distance across 1.99 Å (Cu–C, the film's atom first); contacts within 1.17 times their covalent radii and 0.7 Å of both atoms' shortest: Cu–C 2.9 per nm² at 1.99 Å, Cu–Ti 34.6 per nm² at 2.55–3.12 Å", "structure": {"cell_A": [[4.163, 4.163, 0.0], [-4.163, 4.163, 0.0], [0.0, 0.0, 35.84]], "symbols": "Ti Al Ti Ti C Ti Al Ti Ti C Ti Al Ti Ti C Ti Al Ti Ti C Ti Al Ti Ti C Ti Al Ti Ti C Cu Cu Cu Cu Cu Cu Cu Cu Cu Cu Cu Cu Cu Cu Cu Cu Cu Cu Cu Cu Cu Cu Cu Cu Cu Cu Cu Cu Cu Cu Cu Cu Cu Cu Cu", "substrate_atoms": 30, "positions_from_the_learned_potential_A": [[2.08, 2.08, 6.77], [-4.16, 4.17, 6.85], [0.0, 2.08, 8.8], [-2.08, 4.16, 8.8], [-2.08, 6.24, 8.79], [-2.08, 6.25, 10.86], [0.0, 0.0, 10.87], [-0.0, 1.97, 12.92], [-1.96, 4.17, 12.92], [2.08, 2.08, 12.94], [2.08, 2.09, 15.02], [0.0, 0.01, 14.94], [0.02, 1.58, 17.16], [-1.57, 4.18, 17.16], [2.09, 2.09, 17.09], [-2.08, 2.08, 6.77], [0.0, 4.17, 6.85], [0.0, 6.24, 8.8], [2.08, 4.16, 8.8], [2.08, 6.24, 8.79], [-2.08, 2.08, 10.86], [0.0, 4.17, 10.87], [-0.0, 6.36, 12.92], [1.97, 4.17, 12.92], [-2.08, 2.08, 12.95], [-2.08, 2.09, 15.02], [0.0, 4.17, 14.94], [-0.01, 6.76, 17.16], [1.58, 4.16, 17.15], [-2.07, 2.09, 17.2], [2.9, 4.6, 29.07], [-0.43, 7.1, 27.46], [2.9, 4.6, 25.79], [-0.43, 7.1, 24.16], [2.92, 4.6, 22.52], [-0.46, 7.05, 20.88], [2.97, 4.61, 19.26], [-2.93, 3.77, 29.07], [-2.1, 2.1, 27.46], [-2.93, 3.77, 25.79], [-2.09, 2.1, 24.16], [-2.94, 3.76, 22.52], [-2.1, 2.1, 20.89], [-3.01, 3.77, 19.26], [2.07, 2.1, 29.07], [-1.26, 4.6, 27.46], [2.07, 2.1, 25.79], [-1.26, 4.6, 24.16], [2.07, 2.1, 22.56], [-1.31, 4.63, 20.88], [2.07, 2.1, 19.09], [0.4, 5.43, 29.07], [1.23, 3.77, 27.46], [0.4, 5.43, 25.79], [1.24, 3.77, 24.16], [0.41, 5.41, 22.52], [1.28, 3.73, 20.89], [0.41, 5.34, 19.26], [-0.43, 2.93, 29.07], [0.4, 1.27, 27.46], [-0.43, 2.94, 25.79], [0.4, 1.27, 24.16], [-0.44, 2.95, 22.52], [0.43, 1.31, 20.89], [-0.44, 3.0, 19.26]], "relaxed_positions_A": [[2.08, 2.08, 6.77], [-4.16, 4.17, 6.85], [0.0, 2.08, 8.8], [-2.08, 4.16, 8.8], [-2.08, 6.24, 8.79], [-2.08, 6.25, 10.86], [0.0, 0.0, 10.87], [0.0, 1.97, 12.92], [-1.97, 4.17, 12.92], [2.08, 2.08, 12.95], [2.08, 2.09, 15.04], [0.0, 0.0, 14.93], [0.01, 1.58, 17.21], [-1.58, 4.18, 17.21], [2.08, 2.09, 17.11], [-2.08, 2.08, 6.77], [0.0, 4.17, 6.85], [0.0, 6.24, 8.8], [2.08, 4.16, 8.8], [2.08, 6.24, 8.79], [-2.08, 2.08, 10.86], [0.0, 4.17, 10.87], [0.0, 6.36, 12.92], [1.97, 4.17, 12.92], [-2.08, 2.08, 12.96], [-2.08, 2.09, 15.05], [-0.0, 4.17, 14.93], [-0.01, 6.76, 17.21], [1.57, 4.16, 17.21], [-2.08, 2.09, 17.18], [2.9, 4.59, 29.14], [-0.43, 7.09, 27.53], [2.9, 4.59, 25.86], [-0.43, 7.09, 24.23], [2.93, 4.6, 22.56], [-0.46, 7.03, 20.91], [2.98, 4.59, 19.29], [-2.93, 3.76, 29.14], [-2.09, 2.09, 27.53], [-2.93, 3.76, 25.86], [-2.09, 2.1, 24.23], [-2.95, 3.76, 22.56], [-2.09, 2.1, 20.92], [-3.01, 3.77, 19.29], [2.07, 2.09, 29.14], [-1.26, 4.59, 27.53], [2.07, 2.1, 25.86], [-1.26, 4.59, 24.23], [2.07, 2.1, 22.61], [-1.32, 4.62, 20.92], [2.07, 2.09, 19.09], [0.4, 5.42, 29.14], [1.24, 3.76, 27.53], [0.41, 5.43, 25.86], [1.24, 3.76, 24.23], [0.41, 5.4, 22.56], [1.3, 3.73, 20.92], [0.4, 5.34, 19.29], [-0.43, 2.93, 29.14], [0.4, 1.26, 27.53], [-0.43, 2.93, 25.86], [0.41, 1.26, 24.23], [-0.43, 2.95, 22.56], [0.44, 1.32, 20.92], [-0.42, 3.01, 19.29]], "largest_force_eV_per_A": 0.062}, "run_times": ["structure search with the learned potential PET-MAD and D3 (65 atoms): 119 s on 16 vCPUs (AMD EPYC).", "r²SCAN+rVV10 relaxation of a slab in our DFT code, 5 runs (30 to 65 atoms): 38 to 254 s each on 16 vCPUs (AMD EPYC, Intel Xeon).", "r²SCAN+rVV10 single point of a slab in our DFT code, 5 runs (30 to 65 atoms): 31 to 161 s each on 16 vCPUs (AMD EPYC)."]}